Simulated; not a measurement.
{"formula": "BaNiGa", "space_group": "P2_1/c", "property": "electric field gradients and quadrupole couplings", "method": {"name": "r²SCAN", "program": "our DFT code", "known_error": "In our tests on 74 crystals, 83 quadrupole couplings of various elements lay typically 10% from the measured ones, and within 25% four times in five, though small ones can be far off."}, "notes": ["The gradients are for atoms at rest. Vzz is the tensor's principal value of largest size. A coupling is the size of eQVzz/h, for the isotope's tabulated quadrupole moment Q (Stone, IAEA, INDC(NDS)-0833, 2021).", "The gradient at Ni is less sure than the known error says. In our repeats of gradients over 0.3 × 10²¹ V/m² that passed our other checks, our DFT code's and VASP's sizes differed by over a quarter at 17 of 48 sites of Ni and 12 of 44 of Ir, against 4% of all others."], "caution": "Some of these results are doubtful; see the notes after them.", "values": {"sites": {"Ba": {"Vzz_1e21_V_per_m2": -4.38, "asymmetry": 0.89, "isotope": "137Ba", "quadrupole_coupling_size_MHz": 25.0, "highest_NQR_line_MHz": 14.0}, "Ni": {"Vzz_1e21_V_per_m2": 3.96, "asymmetry": 0.47, "isotope": "61Ni", "quadrupole_coupling_size_MHz": 15.5, "highest_NQR_line_MHz": 8.04}, "Ga": {"Vzz_1e21_V_per_m2": -11.6, "asymmetry": 0.63, "Vzz_axis": "at 20° to its shortest bond (to Ni)", "isotope": "69Ga", "quadrupole_coupling_size_MHz": 48.1, "highest_NQR_line_MHz": 25.6}}}, "structure": {"cell": {"a": 6.768, "b": 6.807, "c": 7.89, "beta": 123.09}, "sites": [["Ba", "4e", 0.1867, 0.1337, 0.3938], ["Ni", "4e", 0.3937, 0.5997, 0.3402], ["Ga", "4e", 0.3443, 0.6593, 0.6108]], "relaxed_in": "r²SCAN", "starting_structure": "a guess, made by putting other elements into another crystal's structure, and relaxing or resizing it with learned potentials"}, "ground_state": {"method": "r²SCAN", "program": "our DFT code", "energy_above_hull_meV_per_atom": 0, "magnetic_order": "none"}, "notes_on_the_results": {"notes": ["By Löwdin's projections, Ga's p orbital along the axis of Vzz holds 0.92 electrons, and the two across it 0.73 each on average. These counts move charge from anions to cations, so they compare only between sites with like neighbours, and to about 0.03 electron. In our tests an imbalance of under 0.2 electron followed the gradient poorly.", "At Ba and Ni, a coarser mesh of k-points may change the gradient by up to a quarter, or by 0.04 × 10²¹ V/m² where it is small.", "Where the asymmetry is near 1, Vzz's sign and axis say little.", "The remaining notes are on the crystal's structure and ground state.", "An estimate puts this formula's other structure higher. It rests on a stored DFT result in our DFT code's r²SCAN+rVV10, shifted by a fit to the scale of our DFT code's r²SCAN. Only the shift depends on a structure that a learned potential relaxed."]}, "run_times": {"this_property": ["Our DFT code, r²SCAN single point with electric field gradients, 2 runs (12 atoms): 17 s (300 k-points) and 32 s (640 k-points) on 16 vCPUs (AMD EPYC).", "Our DFT code, r²SCAN single point (12 atoms, 300 k-points): 29 s on 16 vCPUs (AMD EPYC).", "Together these used 21 vCPU-minutes."]}}